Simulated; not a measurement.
{"step": "NiCl2* → NiCl* + Cl*", "covered_by": "Ni*, 24 in the cell, or 22.9 a nm²", "face": "δ-Ni₂Si(100)", "about": "Part of a network of reactions for the thermal atomic layer deposition of Ni2Si on itself. The slab was cut from the crystal at rev-vdW-DF2's lattice (a = 5.016, b = 3.715, c = 7.040 Å), and is 6.9 Å thick, with its lowest 44% of atoms held and Ni outermost. In rev-vdW-DF2 it had the lowest surface energy, by only 1 to 3%, of 57 endings of 9 low-index faces that aren't polar, each in its smallest cell, at chemical potentials midway between those of the film's equilibria with its two neighbouring solids. In rev-vdW-DF2's tests of this slab with Cl, CO and an adatom, a finer k-mesh than the energies' moved an energy of adsorption by up to 0.007 eV (0.5%), a wider cell (where the site was the same) by 0.009 eV (0.7%), and more held layers by 0.07 eV (5.0%), where the percentages are of those energies' mean size. The film is taken to be this form of the crystal, though it may grow in another, or be amorphous.", "method": "Plane-wave PAW DFT in our DFT code. rev-vdW-DF2 made the structures and vibrations, from starts that learned potentials proposed, and r²SCAN+rVV10, optB88-vdW and RPBE are single points on those structures. optB88-vdW is close kin to rev-vdW-DF2, so their agreement shows little. RPBE has no dispersion, so it binds large fragments too weakly, to the slab and to each other. A star marks what is adsorbed. Energies are electronic, with no zero-point energy unless they say so. PET-MAD ran with D3 dispersion. The slab is Ni48Si24, with its lowest 32 atoms held, in a cell of 1.05 nm² by 25 Å, with a dipole correction. Its k-mesh is 2×2 shifted for structures and 3×3 for energies, which are extrapolated from a Gaussian smearing of 0.2 eV. Each energy had a search for lower electronic states. rev-vdW-DF2's also tested for a magnet, and the other methods have spin only where it found one. In a bond or a structure the slab's atoms are marked (s) and the layer's (l), and z is from the slab's highest atom under the layer alone. Atoms count as bonded within 1.22 times the sum of their covalent radii plus 0.1 Å, and hollows of different stacking aren't told apart. Wavenumbers are with the slab held still, so by the reduced mass the stretch of a bond to one of its atoms is too low, by up to about half where that atom is much the lighter. The layer is held still too, so the stretch of a heavy atom's bond to one of its light atoms can be several times too low. The layer serves as the surface. Its atoms stay near their places in the lowest arrangement found in which all touch the slab, and none of the slab's moves by over about 1.8 Å. Each energy is taken against that layer alone. Whatever the equation names is added to the whole layer. Whether such a layer would form, or last at a process's temperature, isn't tested here. Each reactant and product is at its lowest found, in a cell of its own with the whole layer.", "the_layer_alone_in_rev-vdW-DF2": {"copies_by_their_bonds": {"Ni to 1 Ni": 8, "Ni to 3 Ni and 2 Si": 4, "Ni to 3 Ni": 4, "Ni to 1 Ni and 1 Si": 4, "Ni to 4 Ni and 1 Si": 4}, "contacts_of_bonding_length_between_copies": {"Ni–Ni": 72}}, "search": "The learned potential PET-MAD began 18 scans and 40 guesses with the bonds half made, and refined the lowest. DFT tried 3 of its lowest paths, and a lower one may exist. Moves between sites are taken to be faster than the step.", "known_errors": ["Against 15 barriers of small molecules on Ru, Rh, Ir and NiAl, derived from measurements (three are those of functionals that match molecular beams, one of them RPBE), the mean absolute error was 0.41 eV (46% of the mean size) in rev-vdW-DF2, 0.50 (55%) in r²SCAN+rVV10, 0.35 (39%) in optB88-vdW and 0.16 (18%) in RPBE. On average rev-vdW-DF2 put the 7 from the gas 0.56 eV (77%) too low, the 5 splittings on the surface 0.29 eV (31%) too low and the 3 recombinations 0.28 eV (22%) too high. In rev-vdW-DF2, 29 differences between them of over 0.2 eV (0.87 on average) were 58% off, and 86% had the right sign. So rev-vdW-DF2 missed our pass mark (0.2 eV and 25%, with differences under 50% off and 85% right in sign). RPBE met it. Trends between faces are barely tested. No measured case had a halogen, a precursor or a large ligand, or was on Mo or a silicide.", "In all 26 whole reactions that were checked against tabulated enthalpies (of metal halides, carbonyls and RuO₄), all four methods put the way from the gaseous precursor to the film too far uphill, by a mean 1.6 to 1.9 eV a molecule (47% to 57% of the mean size). Their spread doesn't show this error, and how it's shared among the steps is unknown.", "That check is of clean faces. Among spectators only two values were checked, water's binding among O on Ru and CO's barrier to burning among O on Rh (with 0.44 of a layer, against the measured 0.5), and the mean absolute error was 0.18 eV (20% of the mean size) in rev-vdW-DF2, 0.33 (37%) in r²SCAN+rVV10, 0.18 (21%) in optB88-vdW and 0.27 (30%) in RPBE. These are too few for a pass.", "A lower arrangement may exist. A fragment that is no step's reactant has seldom had such a start.", "Of 161 random states and tops on covered faces, a search twice as long from another seed found one lower by over 0.1 eV for 29 (18%), by 1.12 eV at most, and only a higher one for 25. It found one for 1 of the 2 that had none.", "In 14 random cases with no spin in the narrower cells, VASP's r²SCAN+rVV10 gave the saddles' heights over their two ends within 0.008 eV of this program's on average (1.0% of their mean size), and 0.04 eV at worst."], "outcome": "In DFT a rough band between a minimum of the reactants and one of the products showed no saddle above both, so the top is the highest minimum on it.", "top_above_the_reactants_eV": {"covered": {"rev-vdW-DF2": 0.0, "r²SCAN+rVV10": 0.0, "optB88-vdW": 0.0, "RPBE": 0.0, "range": "0.00 eV, of values near zero (0.00 eV without RPBE)"}, "clean": {"rev-vdW-DF2": 0.22, "r²SCAN+rVV10": 0.22, "optB88-vdW": 0.24, "RPBE": 0.22}}, "top_above_the_free_molecule_eV": {"covered": {"rev-vdW-DF2": -4.22, "r²SCAN+rVV10": -4.39, "optB88-vdW": -4.15, "RPBE": -2.91, "range": "1.48 eV, 38% of their mean size (0.24 eV without RPBE)", "signs": "agree"}, "clean": {"rev-vdW-DF2": -3.67, "r²SCAN+rVV10": -3.47, "optB88-vdW": -3.55, "RPBE": -2.52}}, "top_above_the_products_eV": {"covered": {"rev-vdW-DF2": 0.18, "r²SCAN+rVV10": 0.1, "optB88-vdW": 0.2, "RPBE": 0.3, "range": "0.20 eV, 103% of their mean size (0.10 eV without RPBE)"}, "clean": {"rev-vdW-DF2": 0.4, "r²SCAN+rVV10": 0.47, "optB88-vdW": 0.37, "RPBE": 0.34}}, "reaction_energy_eV": {"covered": {"rev-vdW-DF2": -0.18, "r²SCAN+rVV10": -0.1, "optB88-vdW": -0.2, "RPBE": -0.3, "range": "0.20 eV, 103% of their mean size (0.10 eV without RPBE)", "signs": "agree"}, "clean": {"rev-vdW-DF2": -0.18, "r²SCAN+rVV10": -0.25, "optB88-vdW": -0.13, "RPBE": -0.12}}, "rise_of_the_top_from_the_clean_face_eV": {"rev-vdW-DF2": -0.55, "r²SCAN+rVV10": -0.93, "optB88-vdW": -0.6, "RPBE": -0.39, "range": "0.54 eV, 87% of their mean size (0.38 eV without RPBE)", "signs": "agree"}, "rates": {"about": "By transition-state theory, at kT/h over the highest in free energy of the top and the two sides, with no tunnelling, diffusion or count of equivalent paths. Where two fragments meet, a constant is per site, and is to be multiplied by both coverages. The adsorbate's atoms vibrate harmonically on a rigid slab, with imaginary modes and those under 50 cm⁻¹ raised to that, which understates the entropy of what is loosely bound. They leave out the layer's own vibrations and the entropy of its arrangements.", "°C": [200, 300, 400], "forward": "In every method its free energy only falls, so it's at the theory's ceiling of kT/h, about 1e13 per s.", "backward": {"rev-vdW-DF2_zero_point_change_to_the_top_eV": -0.01, "rev-vdW-DF2_prefactor_over_the_top_at_300_°C_per_s": "1.5e+13", "log10_rate_constant_per_s": {"rev-vdW-DF2": [11.2, 11.6, 11.9], "r²SCAN+rVV10": [12.1, 12.3, 12.5], "optB88-vdW": [11.0, 11.5, 11.8], "RPBE": [9.9, 10.6, 11.1], "range": [2.2, 1.7, 1.4], "range_without_RPBE": [1.1, 0.8, 0.7]}}, "from_the_gas": {"about": "Of an ideal gas that is trapped at every collision, and then either leaves or takes this step, on 15 sites a nm².", "collisions_per_site_and_s_at_10_Pa": [7100.0, 6400.0, 5900.0], "log10_chance_per_collision": {"rev-vdW-DF2": [0.0, 0.0, 0.0], "r²SCAN+rVV10": [0.0, 0.0, 0.0], "optB88-vdW": [0.0, 0.0, 0.0], "RPBE": [0.0, 0.0, 0.0], "range": [0.0, 0.0, 0.0], "range_without_RPBE": [0.0, 0.0, 0.0]}}}, "in_rev-vdW-DF2": {"apart": {"NiCl2*": "Ni to 6 Ni; Cl to 2 Ni (×2)", "NiCl*": "Ni to 6 Ni; Cl to 1 Ni", "Cl*": "Cl to 2 Ni"}, "along_the_path": {"before": {"eV_against_the_top_on_the_structures_mesh": 0.0, "parting_Ni1–Cl2_Å": 2.58, "bonded": "Ni to 6 Ni; Cl to 2 Ni (×2)"}, "top": {"eV_against_the_top_on_the_structures_mesh": 0.0, "parting_Ni1–Cl2_Å": 2.58, "bonded": "Ni to 6 Ni; Cl to 2 Ni (×2)"}, "after": {"eV_against_the_top_on_the_structures_mesh": -0.02, "parting_Ni1–Cl2_Å": 3.19, "bonded": "Ni to 6 Ni; Cl to 2 Ni (×2)"}}, "at_the_top": {"bonds_to_the_slab_Å": {"Ni1–Ni(l)": [2.38, 2.39, 2.4, 2.52, 2.52, 2.76], "Cl2–Ni(l)": [2.21, 2.3], "Cl3–Ni(l)": [2.21, 2.27]}, "own_bonds_Å": {"Ni1–Cl2": 2.58}, "bader_charge_e": -0.72, "bader_charges_e": {"Ni1": 0.22, "Cl2": -0.47, "Cl3": -0.47}, "work_function_eV": {"the_layer_alone": 4.95, "with_it": 5.2}, "moment_of_the_cell_μB": {"the_layer_alone": 10.81, "with_it": 11.65}, "wavenumbers_cm-1": "36 80 105 115 125 171 176 243 249", "structure_Å": "Ni1 0.00 0.00 2.88; Cl2 0.13 -2.34 3.97; Cl3 -2.44 0.02 3.98; Ni(l) 0.17 0.19 0.49; Ni(l) 2.26 -0.29 1.81; Ni(l) -0.42 2.25 1.82; Ni(l) -1.46 -1.53 1.11; Ni(l) -2.07 0.68 1.91; Ni(l) 0.78 -2.02 1.89; Ni(l) -0.91 -3.66 2.41; Ni(l) -3.62 -1.11 2.41"}}, "doubts": ["Some of these results are doubtful; see the notes after them."], "notes_on_the_results": {"doubts": ["NiCl2* has a moment in r²SCAN+rVV10 that differs from rev-vdW-DF2's by over 2 μB, so that energy may include the slab's own magnetism.", "In rev-vdW-DF2 2 of 6 starts of NiCl2* didn't stay as they were. The lowest of those became NiCl* + Cl*, 0.08 eV below the given state, which may be short-lived.", "On PET-MAD 30 of 112 starts of NiCl2* broke up, so it may split as it lands. Its state is only the lowest that stayed whole.", "NiCl* has a moment in r²SCAN+rVV10 that differs from rev-vdW-DF2's by over 2 μB, so that energy may include the slab's own magnetism.", "Cl* has a moment in r²SCAN+rVV10 that differs from rev-vdW-DF2's by over 2 μB, so that energy may include the slab's own magnetism.", "The top has a moment in r²SCAN+rVV10 that differs from rev-vdW-DF2's by over 2 μB, so that energy may include the slab's own magnetism.", "The layer alone has a moment in r²SCAN+rVV10 that differs from rev-vdW-DF2's by over 2 μB, so that energy may include the slab's own magnetism.", "Another path has a saddle in rev-vdW-DF2, at +0.16 eV from this top."]}, "run_times": ["a search for a fragment's layers with the learned potential PET-MAD (97 atoms): 2,556 s on 16 vCPUs (AMD EPYC).", "anneals by molecular dynamics, and relaxations with a learned potential, and not DFT (96 atoms): 114 s on one shared H100.", "relaxations with a learned potential, and not DFT (96 atoms): 1 s on one shared H100.", "rev-vdW-DF2 relaxation of a slab in our DFT code, 4 runs (96 atoms): 242 to 462 s each on 16 vCPUs (AMD EPYC).", "rev-vdW-DF2 single point on a slab in our DFT code, with a search for lower electronic states, 4 runs (96 to 99 atoms): 377 to 910 s each on 16 vCPUs (AMD EPYC, Intel Xeon).", "a search for a fragment's poses with the learned potential PET-MAD (99 atoms): 847 s on 16 vCPUs (Intel Xeon).", "a search for a step's saddles with the learned potential PET-MAD (99 atoms): 936 s on 16 vCPUs (AMD EPYC).", "rev-vdW-DF2 search for a saddle and its ends in our DFT code, with the learned potential PET-MAD choosing the steps (99 atoms): 4,588 s on 16 vCPUs (Intel Xeon).", "r²SCAN+rVV10 single point on a slab in our DFT code, with a search for lower electronic states, 2 runs (96 to 99 atoms): 1,243 to 3,394 s each on 16 vCPUs (Intel Xeon).", "optB88-vdW single point on a slab in our DFT code, with a search for lower electronic states, 2 runs (96 to 99 atoms): 938 to 943 s each on 16 vCPUs (Intel Xeon).", "RPBE single point on a slab in our DFT code, with a search for lower electronic states, 2 runs (96 to 99 atoms): 274 to 451 s each on 16 vCPUs (AMD EPYC, Intel Xeon).", "rev-vdW-DF2 force constants of an adsorbate by finite differences in our DFT code (99 atoms): 990 s on 16 vCPUs (Intel Xeon)."]}